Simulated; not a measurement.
{"formula": "CdCr2S4", "space_group": "Fd-3m", "property": "relaxed structure and ground state", "method": {"name": "PBE0", "program": "dft", "in_general": "The crystal is relaxed with density functional theory in a plane-wave PAW code, using PBE0, a hybrid functional with a quarter of exact exchange, with spin. DFT starts from a learned potential's guess (PET-MAD or PET-OMat) where that lies near the starting structure, and from the starting structure too where the guess goes far. A few collinear magnetic orders are tried wherever a moment survives, and the relaxation keeps the starting symmetry unless such an order lowers it. All this is at 0 K, for perfectly ordered crystals, without zero-point energy, spin–orbit coupling, a Hubbard U or long-range dispersion forces. Here r²SCAN relaxes each crystal first and searches its magnetic orders. PBE0 then relaxes it again on a coarser k-mesh, and its energy is corrected to the usual mesh by the change that r²SCAN shows between the two. In HSE06, where we tested it, that leaves an error of about 2 meV per atom in an insulator, and up to 20 in a metal. Where both functionals give a crystal no moments and a gap of over 0.15 eV, and r²SCAN shows that the coarser mesh displaces its structure, that is corrected in the same way."}, "caution": "Some of these results are doubtful; see the notes after them.", "values": {"volume_Å3_per_atom": 19.39, "density_g_per_cm3": 4.22, "formation_energy_eV_per_atom": -1.015, "band_gap_eV": 2.66, "least_direct_gap_eV": 2.81, "magnetic_order": "ferromagnetic", "net_spin_moment_μB_per_formula_unit": 6.0, "largest_atomic_spin_moment_μB": 2.87}, "structure": {"origin_choice": 2, "cell": {"a": 10.279}, "sites": [["Cd", "8a", 0.125, 0.125, 0.125], ["Cr", "16d", 0.5, 0.5, 0.5], ["S", "32e", 0.2654, 0.2654, 0.2654]], "relaxed_in": "PBE0", "starting_structure": "a measured one from the Crystallography Open Database", "before_relaxation": {"space_group": "Fd-3m", "origin_choice": 2, "cell": {"a": 10.217}, "sites": [["Cd", "8a", 0.125, 0.125, 0.125], ["Cr", "16d", 0.5, 0.5, 0.5], ["S", "32e", 0.2643, 0.2643, 0.2643]]}}, "measured": ["Measured at an unlisted temperature: a = 10.217 Å (Physik (Berlin) 180, 244, 1992; COD 1541138). The relaxed volume is 1.8% larger. In the measured cell, the relaxed fractional coordinates put every atom within 0.02 Å of its measured place."], "notes_on_the_results": {"notes": ["Relaxed CdCr₂S₄: space group Fd-3m, 14 atoms in the primitive cell, 19.39 Å³ per atom, 4.22 g/cm³", "Neighbours: Cd has 4 S at 2.50 Å [CdS₄ tetrahedron]. Cr has 6 S at 2.42 Å [CrS₆ octahedron, angles 82 to 98°]. S has 3 Cr at 2.42 Å and 1 Cd at 2.50 Å. The shortest Cr–Cr distance is 3.63 Å.", "Formation energy: −1.015 eV per atom, from hcp Cd (space group P6_3/mmc), antiferromagnetic bcc Cr (space group Im-3m) and orthorhombic S₈ (space group Fddd).", "Magnetism: ferromagnetic, with a net moment of 6.00 μB per formula unit (μ₀M = 0.515 T). The moments within atomic spheres, whose radii are about 0.4 of each atom's shortest bond and so grow with it, are Cr 2.87, S −0.09 μB. r²SCAN searched the magnetic orders from six collinear starts, and its best with opposed spins was then relaxed in PBE0 too. In PBE0 that lies 13.4 meV per Cr above parallel spins. In r²SCAN itself, the best order with opposed spins lies 12.9 meV per Cr above parallel spins.", "r²SCAN had relaxed the crystal to 19.42 Å³ per atom.", "In our tests HSE06 gave gaps of over 1 eV to several magnetic chalcogenides of V to Ni that may really be metals. So this one's gap may be false too, and its energy and structure are less sure than usual.", "Band gap (PBE0): 2.66 eV, from the top of the valence bands at Γ in the majority spin to the bottom of the conduction bands at Γ in the other. The least direct gap within one spin is 2.81 eV, at Γ. On this structure r²SCAN's gap is 1.30 eV, from a point near k = (0.33, 0.33, 0) to Γ, and its least direct gap within one spin is 1.42 eV. Here k is in the reciprocal axes of the conventional cell."], "on_the_method": {"caveats": ["In our tests HSE06 gave gaps of over 1 eV to several magnetic chalcogenides of V to Ni that may really be metals. So this one's gap may be false too, and its energy and structure are less sure than usual."]}}, "run_times": {"this_calculation": ["r²SCAN single point, 13 runs: from 3 s (14 atoms, 3×3×3 k-mesh, light settings) to 53 s (14 atoms, 6×6×6 k-mesh, spin-polarised) on 4 vCPUs, summing to 4.9 min.", "r²SCAN single point, 2 runs (28 atoms, 108 k-points, spin-polarised): 20 to 63 s each on 16 vCPUs.", "r²SCAN relaxation, 2 runs (spin-polarised): 21 s (14 atoms, 4×4×4 k-mesh, 5 steps) and 78 s (28 atoms, 25 k-points, 4 steps) on 16 vCPUs (Intel Xeon).", "PBE0 single point, 4 runs (spin-polarised): from 41 s (14 atoms, 32 k-points) to 7.8 min (28 atoms, 16 k-points) on 16 vCPUs, summing to 16 min.", "PBEsol+U single point, 2 runs (spin-polarised): 9 s (14 atoms, 2×2×2 k-mesh) and 18 s (28 atoms, 4 k-points) on 4 vCPUs (AMD EPYC).", "PBE0 relaxation, 2 runs (spin-polarised): 2.5 min (14 atoms, 32 k-points, 3 steps) and 11 min (28 atoms, 16 k-points, 4 steps) on 16 vCPUs.", "r²SCAN single point with band energies (14 atoms, 5×5×5 k-mesh, bands at 22 k-points, spin-polarised): 12 s on 16 vCPUs (Intel Xeon).", "r²SCAN single point with band energies (14 atoms, 5×5×5 k-mesh, bands at 9 k-points, spin-polarised): 18 s on 4 vCPUs (AMD EPYC).", "PBE0 single point with band energies (14 atoms, 3×3×3 k-mesh, bands at 3 k-points, spin-polarised): 48 s on 16 vCPUs (AMD EPYC).", "Together these used 9.4 vCPU-hours."]}}